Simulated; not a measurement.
{"formula": "Rb2WO2F4", "space_group": "C2/m", "property": "orbital make-up of the electronic states", "method": {"name": "r²SCAN, with Löwdin's projections of the states", "program": "our DFT code", "known_error": "In our tests on 61 crystals, our DFT code and VASP agreed within 0.05 eV on a centre and 1 point on a share nine times in ten, but another choice of orbitals often changes a share by 10 to 60% of itself, and typically moves a centre by 0.1 eV, or by 0.3 for an early metal's d and 0.7 for a metal's p."}, "notes": ["Our DFT code projects the states on free atoms' orbitals, made orthogonal by Löwdin's method, and our own script averages over energy, so counts and shares are approximate.", "A shell's centre is the mean energy of the middle 80% of its filled states, over all its element's atoms, and its marks are the means around their 10% and 90% points. Its count includes its share of the bonds, so a formally empty shell has one too.", "What a shell has below the lowest energy that is counted, as in the 2s bands of N, O and F, is left out, so its count can be short.", "Energies are from the valence-band top, and states are counted down to −12 eV, or −17 for Rb 4p. A shell may have gaps between its marks, so its centre is a mean and needn't be a level. Weight in a distant band can pull a mark far out, and the centre too.", "The shares of the highest filled and the lowest empty state are means over any states that are degenerate with them. Those within 0.3 eV can differ, since a flatter band nearby can outweigh that state.", "The rest of the states lies in shells that aren't named, such as most elements' outer s, or in no orbital, as between the atoms. Most metals' empty p shells aren't projected on, so their neighbours' counts and shares take in part of that weight.", "These states are calculated without spin–orbit coupling, which would split Rb 4p and W 5d.", "The remaining notes are on the crystal's structure and ground state.", "The gap in r²SCAN is typically 20 to 30% too narrow, by our tests."], "structure": {"cell": {"a": 10.599, "b": 5.892, "c": 4.818, "beta": 91.46}, "sites": [["Rb", "4i", 0.3229, 0, 0.6937], ["W", "2a", 0, 0, 0], ["O", "4i", 0.1472, 0, 0.199], ["F", "8j", 0.0668, 0.2351, 0.7684]], "relaxed_in": "r²SCAN", "starting_structure": "a calculated one from the Materials Project"}, "values": {"filled_shells": {"Rb 4p": {"electrons_per_atom": 6.0, "centre_eV": -8.53, "lower_mark_eV": -8.7, "upper_mark_eV": -8.1}, "W 5d": {"electrons_per_atom": 3.0, "centre_eV": -4.44, "lower_mark_eV": -6.2, "upper_mark_eV": -1.2}, "O 2p": {"electrons_per_atom": 4.9, "centre_eV": -1.03, "lower_mark_eV": -3.6, "upper_mark_eV": -0.1}, "F 2p": {"electrons_per_atom": 5.6, "centre_eV": -4.19, "lower_mark_eV": -5.9, "upper_mark_eV": -2.7}}, "shares_within_0.3_eV_of_the_valence_band_top_percent": {"O 2p": 93, "F 2p": 2, "the rest": 5}, "shares_within_0.3_eV_of_the_conduction_band_bottom_percent": {"W 5d": 73, "F 2p": 24, "the rest": 3}, "shares_of_the_highest_filled_state_percent": {"O 2p": 93, "F 2p": 2, "the rest": 5}, "shares_of_the_lowest_empty_state_percent": {"W 5d": 73, "F 2p": 22, "the rest": 5}}, "ground_state": {"method": "r²SCAN", "program": "our DFT code", "energy_above_hull_meV_per_atom": 134, "magnetic_order": "none"}, "notes_on_the_results": {"notes": ["The highest energy at which Rb 4p holds most of the states is −8.29 eV, and the next band begins 2.00 eV above that.", "The remaining notes are on the crystal's structure and ground state.", "The crystal lies 134 meV per atom above another structure of this formula, one built by analogy with a form of Rb₂MoO₂F₄, in space group Ama2."]}, "run_times": {"this_property": ["Our DFT code, r²SCAN single point with density of states (9 atoms, 5×5×5 k-mesh, 1,452-point k-mesh for the density of states): 31 s on 16 vCPUs (Intel Xeon)."]}}